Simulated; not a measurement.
{"formula": "AuS2O6F2", "space_group": "P-1", "property": "refractive index and optical absorption", "method": {"name": "r²SCAN+rVV10 by independent particles, moved to HSE06's gap, without excitons, local fields, phonons or spin–orbit coupling", "program": "dft", "known_error": "We have no test on magnets, and in our tests on 54 other crystals with direct gaps over 1.2 eV, it missed the refractive index measured below the gap by 3% on average."}, "notes": ["Spin–orbit coupling, which is left out, narrows the band gap by an estimated 0.06 eV, and may move the onsets by as much.", "The onsets share the error of HSE06's gap. We have no test on such magnets, and in our tests on 44 magnetic insulators of 3d metals HSE06 missed the measured gap by 0.7 eV on average.", "The remaining notes are on the crystal's structure and ground state.", "Without a U, the gap in r²SCAN+rVV10 of a compound with moments on an open d shell can be several times too narrow.", "r²SCAN+rVV10 can choose the wrong magnetic order, or give one to a crystal that really has none."], "caution": "Some of these results are doubtful; see the notes after them.", "structure": {"cell": {"a": 4.863, "b": 5.053, "c": 6.986, "alpha": 91.05, "beta": 96.29, "gamma": 114}, "sites": [["Au", "1a", 0, 0, 0], ["S", "2i", 0.3306, 0.6906, 0.7497], ["O", "2i", 0.0537, 0.6778, 0.8229], ["O", "2i", 0.3677, 0.4255, 0.7577], ["O", "2i", 0.4033, 0.0407, 0.1828], ["F", "2i", 0.2728, 0.7379, 0.5319]], "relaxed_in": "r²SCAN+rVV10", "starting_structure": "a calculated one from the Alexandria database"}, "values": {"refractive_index_at_long_wavelengths": 1.7, "electronic_permittivity": 2.88, "refractive_index_at_589_nm": 1.77, "refractive_index_at_589_nm_by_polarisation": {"at 35° from c": 1.58, "at 53° from b": 1.75, "at 12° from a": 1.95}, "birefringence_at_long_wavelengths": 0.236, "birefringence_at_589_nm": 0.369, "abbe_number": null, "onset_of_direct_absorption_at_1_per_μm_eV": 2.66, "onset_above_band_gap_eV": 0.07, "onset_of_direct_absorption_at_10_per_μm_eV": 2.66, "direct_absorption_at_589_nm_per_μm": 0, "efficiency_of_an_ideal_solar_cell_0.5_μm_thick_by_direct_absorption_percent": 2.9}, "ground_state": {"method": "r²SCAN+rVV10", "program": "dft", "energy_above_hull_meV_per_atom": 34, "magnetic_order": "antiferromagnetic"}, "notes_on_the_results": {"notes": ["Every transition is moved up by 1.39 eV, which makes the least direct gap 2.66 eV, as in HSE06. The band gap in HSE06 is 2.59 eV, and without phonons nothing is absorbed between the two.", "The transition across r²SCAN+rVV10's least direct gap is weak: its Kane energy 2|p|²/m is 0.09 eV, as a mean over polarisations. No transition at that point up to 3.0 eV higher has a mean Kane energy of 1 eV. But absorption is strong just above that gap, so the transition across the least direct gap doesn't describe the edge.", "Some polarisation reaches 1 per μm at 2.66 eV, but from 2.80 to 3.50 eV none does, and only at 6.50 eV do they all. The first polarisation lies along a and the last at 49° from c, 74° apart. In between, the strongest absorption falls back to 0.00 per μm, at 2.90 eV.", "Up to 10 eV, the mean ε₂, smoothed by 0.1 eV, has peaks of 1.4 at 4.4 eV, 1.3 at 6.6 eV and 0.83 at 8.1 eV.", "The mean index rises by 0.2421 from 656 to 486 nm, for an Abbe number of 3.2, which doesn't count, since the crystal absorbs at or near those wavelengths.", "Sunlight (AM1.5G) offers 5.1 mA/cm² above the band gap of 2.59 eV, of which a film 500 nm thick on a mirror, with no reflection at its front, absorbs 1.4 by direct transitions. With only the radiative loss of a perfect absorber with that gap, a film's efficiency would be 2.9%. That is as uncertain as the absorption near the edge.", "The shift exceeds the gap that it corrects, so the strength of the absorption near the edge is uncertain. Where that absorption is strong, the index is uncertain too, even at long wavelengths. In a magnet one shift for all transitions is crude, and those within an ion's own shell, which colour many such crystals, are missing. Local fields would lower the index and the absorption most for light polarised perpendicular to its chains. If p, d or f levels of Au form a band edge, spin–orbit coupling mixes them, which can brighten a weak or forbidden transition, though not one that parity forbids, and can shrink the spread between polarisations.", "A weaker band lies below the main absorption, and the onset at 1 per μm may be either's.", "The remaining notes are on the crystal's structure and ground state.", "The crystal's relaxation began in space group P-3 with 11 atoms in the primitive cell, and didn't keep that symmetry.", "Against the structure on which the magnetic orders were first compared, the lowest one's relaxation strains the crystal by up to 9.7% and shifts atoms by up to 0.58 Å."]}, "run_times": {"this_property": ["HSE06 single point with band energies (22 atoms, 36 k-points, bands at 7 k-points, spin-polarised): 77 s on 16 vCPUs (AMD EPYC).", "r²SCAN+rVV10 single point with independent-particle optics, 2 runs (22 atoms, 144 k-points, spin-polarised): 62 s (1 k-point for the optics, 29 empty bands) and 17 min (67 empty bands, k·p interpolation between the k-points) on 16 vCPUs (AMD EPYC).", "Together these used 5.0 vCPU-hours."]}}